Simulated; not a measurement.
{"formula": "Cu2MnIn", "space_group": "Fm-3m", "property": "formation and cohesive energy", "units": {"formation energy": "eV per atom", "cohesive energy": "eV per atom"}, "notes": ["The measured volume is a single paper's, mostly at room temperature, and other papers' can differ from it by 1 or 2%.", "These energies are for 0 K, without zero-point motion, and without spin–orbit coupling unless their method names it.", "The starting structure is a measured one from the Crystallography Open Database, with 4 atoms in the primitive cell.", "Each ground state has the lowest of a few collinear magnetic orders, which needn't be the real crystal's.", "A method without structure_from relaxed the crystal itself. Its time sums all of its runs on this crystal, with any search of magnetic orders. A method with structure_from starts from that ground state, whose runs its time leaves out, and so does one with relaxed_again_from, which then relaxes the crystal by its own method. Runs on elements and free atoms, which many crystals share, are mostly left out too. Machines differ, so like runs' times can differ severalfold. K-points are counted before symmetry."], "calculated": {"learned potentials": [{"method": "MACE-MPA-0 (a learned potential that was trained on PBE), at its own relaxed structure and not DFT's", "program": "UPET 0.3.1; MACE 0.3.16; ASE 3.30", "values": {"formation energy": 0.074}, "vCPU_hours": 0.5, "longest_run": "The learned potentials MACE-MPA-0, PET-MAD, PET-OMat and PET-OMATPES, relaxation in each (40 atoms): 41 s on 4 vCPUs (AMD EPYC)", "time_is_shared_with": ["PET-OMATPES", "PET-OMat"]}, {"method": "PET-OMat (a learned potential that was trained on PBE), at its own relaxed structure and not DFT's", "program": "UPET 0.3.1; MACE 0.3.16; ASE 3.30", "values": {"formation energy": 0.081}, "vCPU_hours": 0.5, "longest_run": "The learned potentials MACE-MPA-0, PET-MAD, PET-OMat and PET-OMATPES, relaxation in each (40 atoms): 41 s on 4 vCPUs (AMD EPYC)", "time_is_shared_with": ["PET-OMATPES", "MACE-MPA-0"]}, {"method": "PET-OMATPES (a learned potential that was trained on r²SCAN), at its own relaxed structure and not DFT's", "program": "UPET 0.3.1; MACE 0.3.16; ASE 3.30", "notes": ["In our tests against r²SCAN, PET-OMATPES's formation energies were typically 0.05 eV too low for each Mn (with a scatter of 0.07)."], "values": {"formation energy": -0.093}, "vCPU_hours": 0.5, "longest_run": "The learned potentials MACE-MPA-0, PET-MAD, PET-OMat and PET-OMATPES, relaxation in each (40 atoms): 41 s on 4 vCPUs (AMD EPYC)", "time_is_shared_with": ["PET-OMat", "MACE-MPA-0"]}], "the local density approximation": [{"method": "LDA", "program": "our DFT code", "notes": ["Its PAW files were made for PBE, and in tests two programs' LDA formation energies typically differed by 0.01 eV per atom, and by 0.02 in oxides."], "values": {"formation energy": 0.187}, "volume_above_measured_percent": -8.8, "magnetic_order": "ferromagnetic", "vCPU_hours": 0.13, "longest_run": "Our DFT code, LDA single point (16 atoms, 216 k-points, spin-polarised, light settings): 17 s on 4 vCPUs (AMD EPYC)"}], "GGAs": [{"method": "AM05", "program": "VASP 6.6.1", "values": {"formation energy": 0.094}, "volume_above_measured_percent": -4.6, "magnetic_order": "ferromagnetic", "notes_on_the_results": {"notes": ["Its formation energy is from fcc Cu (space group Fm-3m), fcc Mn (space group Fm-3m, not its usual form) and tetragonal In (space group I4/mmm)."]}}, {"method": "BLYP", "program": "our DFT code", "values": {"formation energy": 0.135}, "volume_above_measured_percent": 6.9, "magnetic_order": "ferromagnetic", "vCPU_hours": 0.27, "longest_run": "Our DFT code, BLYP single point (16 atoms, 432 k-points, spin-polarised): 18 s on 16 vCPUs (Intel Xeon)"}, {"method": "PBE", "program": "VASP 6.6.1", "values": {"formation energy": 0.085}, "volume_above_measured_percent": 0.9, "magnetic_order": "ferromagnetic"}, {"method": "PBE", "program": "our DFT code", "values": {"formation energy": 0.087}, "volume_above_measured_percent": 0.8, "magnetic_order": "ferromagnetic", "vCPU_hours": 0.22, "longest_run": "Our DFT code, PBE relaxation (8 atoms, 288 k-points, spin-polarised, 6 steps): 17 s on 4 vCPUs (AMD EPYC)"}, {"method": "PBEsol", "program": "our DFT code", "values": {"formation energy": 0.118}, "volume_above_measured_percent": -4.7, "magnetic_order": "ferromagnetic", "vCPU_hours": 0.15, "longest_run": "Our DFT code, PBEsol relaxation (4 atoms, 16×16×16 k-mesh, spin-polarised, 5 steps): 16 s on 4 vCPUs (AMD EPYC)"}, {"method": "PBEsol", "program": "VASP 6.6.1", "values": {"formation energy": 0.115}, "volume_above_measured_percent": -4.5, "magnetic_order": "ferromagnetic"}, {"method": "revPBE", "program": "our DFT code", "values": {"formation energy": 0.059}, "volume_above_measured_percent": 3.8, "magnetic_order": "ferromagnetic", "vCPU_hours": 0.29, "longest_run": "Our DFT code, revPBE single point (16 atoms, 432 k-points, spin-polarised): 21 s on 16 vCPUs (Intel Xeon)"}, {"method": "RPBE", "program": "our DFT code", "values": {"formation energy": 0.048}, "volume_above_measured_percent": 5.0, "magnetic_order": "ferromagnetic", "vCPU_hours": 0.17, "longest_run": "Our DFT code, RPBE single point (16 atoms, 128 k-points, spin-polarised, light settings): 15 s on 4 vCPUs (AMD EPYC)"}], "GGAs with dispersion forces": [{"method": "BEEF-vdW", "program": "VASP 6.6.1", "values": {"formation energy": 0.036}, "volume_above_measured_percent": 4.6, "magnetic_order": "ferromagnetic"}, {"method": "optB86b-vdW", "program": "VASP 6.6.1", "values": {"formation energy": 0.081}, "volume_above_measured_percent": -1.9, "magnetic_order": "ferromagnetic"}, {"method": "optB88-vdW", "program": "VASP 6.6.1", "values": {"formation energy": 0.093}, "volume_above_measured_percent": 0.2, "magnetic_order": "ferromagnetic"}, {"method": "PBE+D3", "program": "our DFT code", "values": {"formation energy": 0.097}, "volume_above_measured_percent": -3.7, "magnetic_order": "ferromagnetic", "vCPU_hours": 0.12, "longest_run": "Our DFT code, PBE+D3 relaxation (4 atoms, 16×16×16 k-mesh, spin-polarised, 5 steps): 16 s on 4 vCPUs (AMD EPYC)", "notes_on_the_results": {"notes": ["Its formation energy is from fcc Cu (space group Fm-3m), antiferromagnetic γ-Mn (space group I4/mmm, not its usual form) and fcc In (space group Fm-3m, not its usual form)."]}}, {"method": "rev-vdW-DF2", "program": "VASP 6.6.1", "values": {"formation energy": 0.087}, "volume_above_measured_percent": -1.5, "magnetic_order": "ferromagnetic"}, {"method": "revPBE+D3", "program": "our DFT code", "values": {"formation energy": 0.105}, "volume_above_measured_percent": -5.1, "magnetic_order": "ferromagnetic", "vCPU_hours": 0.12, "longest_run": "Our DFT code, revPBE+D3 relaxation (4 atoms, 16×16×16 k-mesh, spin-polarised, 5 steps): 15 s on 4 vCPUs (AMD EPYC)", "notes_on_the_results": {"notes": ["Its formation energy is from fcc Cu (space group Fm-3m), antiferromagnetic γ-Mn (space group I4/mmm, not its usual form) and fcc In (space group Fm-3m, not its usual form)."]}}, {"method": "rVV10", "program": "VASP 6.6.1", "values": {"formation energy": 0.125}, "volume_above_measured_percent": 1.8, "magnetic_order": "ferromagnetic", "notes_on_the_results": {"notes": ["Its formation energy is from fcc Cu (space group Fm-3m), antiferromagnetic γ-Mn (space group I4/mmm, not its usual form) and fcc In (space group Fm-3m, not its usual form)."]}}, {"method": "vdW-DF-cx", "program": "VASP 6.6.1", "values": {"formation energy": 0.078}, "volume_above_measured_percent": -3.5, "magnetic_order": "ferromagnetic", "notes_on_the_results": {"notes": ["Its formation energy is from fcc Cu (space group Fm-3m), antiferromagnetic fcc Mn (space group Fm-3m, not its usual form) and tetragonal In (space group I4/mmm)."]}}, {"method": "vdW-DF2", "program": "VASP 6.6.1", "values": {"formation energy": 0.151}, "volume_above_measured_percent": 10.8, "magnetic_order": "ferromagnetic"}, {"method": "vdW-DF3-opt2", "program": "VASP 6.6.1", "values": {"formation energy": 0.091}, "volume_above_measured_percent": -2.0, "magnetic_order": "ferromagnetic", "notes_on_the_results": {"notes": ["Its formation energy is from fcc Cu (space group Fm-3m), antiferromagnetic fcc Mn (space group Fm-3m, not its usual form) and tetragonal In (space group I4/mmm)."]}}, {"method": "BEEF-vdW, with its ensemble's spread", "program": "VASP 6.6.1", "relaxed_again_from": "r²SCAN", "magnetic_order_of_its_ground_state": "ferromagnetic", "uncertainty_of_the_calculation": {"formation energy": 0.1}, "values": {"formation energy": 0.036}}], "meta-GGAs": [{"method": "LAK", "program": "VASP 6.6.1", "values": {"formation energy": -0.048}, "volume_above_measured_percent": 6.0, "magnetic_order": "ferromagnetic"}, {"method": "MS2", "program": "VASP 6.6.1", "notes": ["In our tests on magnetic metals, MS2's runs in VASP on one structure settled in states up to 0.17 eV per atom apart."], "values": {"formation energy": -0.022}, "volume_above_measured_percent": -2.9, "magnetic_order": "ferromagnetic", "notes_on_the_results": {"notes": ["Its formation energy is from fcc Cu (space group Fm-3m), antiferromagnetic distorted δ-Mn (space group I4/mmm, not its usual form) and tetragonal In (space group I4/mmm)."]}}, {"method": "revTPSS", "program": "VASP 6.6.1", "notes": ["In our tests this functional took one or more elements, which it isn't run on, to energies that seem too low by over 0.1 eV per atom. A compound could do the same."], "values": {"formation energy": 0.03}, "volume_above_measured_percent": -4.5, "magnetic_order": "ferromagnetic"}, {"method": "r²SCAN", "program": "our DFT code", "values": {"formation energy": -0.055, "cohesive energy": 3.41}, "volume_above_measured_percent": -0.8, "magnetic_order": "ferromagnetic", "vCPU_hours": 0.18, "longest_run": "Our DFT code, r²SCAN single point (8 atoms, 720 k-points, spin-polarised): 19 s on 4 vCPUs (AMD EPYC)", "notes_on_the_results": {"notes": ["Its formation energy is from fcc Cu (space group Fm-3m), antiferromagnetic δ-Mn (space group Im-3m, lower in r²SCAN than its usual form) and tetragonal In (space group I4/mmm)."]}}, {"method": "r²SCAN", "program": "VASP 6.6.1", "values": {"formation energy": -0.056, "cohesive energy": 3.41}, "volume_above_measured_percent": -0.6, "magnetic_order": "ferromagnetic", "notes_on_the_results": {"notes": ["Its formation energy is from fcc Cu (space group Fm-3m), antiferromagnetic δ-Mn (space group Im-3m, lower in r²SCAN than its usual form) and tetragonal In (space group I4/mmm)."]}}, {"method": "r²SCAN", "program": "ABINIT 10.8.3", "values": {"formation energy": -0.057}, "volume_above_measured_percent": -0.5, "magnetic_order": "ferromagnetic", "notes_on_the_results": {"notes": ["Its formation energy is from fcc Cu (space group Fm-3m), antiferromagnetic δ-Mn (space group Im-3m, lower in r²SCAN than its usual form) and fcc In (space group Fm-3m)."]}}, {"method": "r²SCAN+D3", "program": "our DFT code", "values": {"formation energy": -0.05}, "volume_above_measured_percent": -2.8, "magnetic_order": "ferromagnetic", "vCPU_hours": 0.3, "longest_run": "Our DFT code, r²SCAN+D3 single point (16 atoms, 128 k-points, spin-polarised, light settings): 19 s on 4 vCPUs (AMD EPYC)", "notes_on_the_results": {"notes": ["Its formation energy is from fcc Cu (space group Fm-3m), antiferromagnetic δ-Mn (space group Im-3m, not its usual form) and fcc In (space group Fm-3m, not its usual form)."]}}, {"method": "r²SCAN+D4", "program": "our DFT code", "values": {"formation energy": -0.053}, "volume_above_measured_percent": -2.0, "magnetic_order": "ferromagnetic", "vCPU_hours": 0.25, "longest_run": "Our DFT code, r²SCAN+D4 single point (8 atoms, 768 k-points, spin-polarised): 19 s on 4 vCPUs (AMD EPYC)", "notes_on_the_results": {"notes": ["Its formation energy is from fcc Cu (space group Fm-3m), antiferromagnetic δ-Mn (space group Im-3m, not its usual form) and fcc In (space group Fm-3m, not its usual form)."]}}, {"method": "r²SCAN+rVV10", "program": "our DFT code", "values": {"formation energy": -0.062, "cohesive energy": 3.66}, "volume_above_measured_percent": -2.2, "magnetic_order": "ferromagnetic", "vCPU_hours": 0.28, "longest_run": "Our DFT code, r²SCAN+rVV10 single point (16 atoms, 128 k-points, spin-polarised, light settings): 16 s on 4 vCPUs (AMD EPYC)", "notes_on_the_results": {"notes": ["Its formation energy is from fcc Cu (space group Fm-3m), antiferromagnetic δ-Mn (space group Im-3m, lower in r²SCAN+rVV10 than its usual form) and fcc In (space group Fm-3m)."]}}, {"method": "SCAN", "program": "VASP 6.6.1", "values": {"formation energy": -0.05}, "volume_above_measured_percent": -2.0, "magnetic_order": "ferromagnetic"}], "hybrid functionals": [{"method": "B3LYP", "program": "our DFT code", "values": {"formation energy": -0.057}, "volume_above_measured_percent": 8.0, "magnetic_order": "ferromagnetic, undecided", "vCPU_hours": 12, "longest_run": "Our DFT code, B3LYP relaxation (8 atoms, 216 k-points, spin-polarised, 6 steps): 22 min on 16 vCPUs (Intel Xeon)"}, {"method": "HSE06", "program": "our DFT code", "values": {"formation energy": -0.115}, "volume_above_measured_percent": 4.4, "magnetic_order": "ferromagnetic, undecided", "vCPU_hours": 6.3, "longest_run": "Our DFT code, HSE06 relaxation (8 atoms, 216 k-points, spin-polarised, 4 steps): 8.8 min on 16 vCPUs (Intel Xeon)"}, {"method": "HSEsol", "program": "our DFT code", "values": {"formation energy": -0.129}, "volume_above_measured_percent": 0.1, "magnetic_order": "ferromagnetic, undecided", "vCPU_hours": 4.2, "longest_run": "Our DFT code, HSEsol relaxation (8 atoms, 216 k-points, spin-polarised, 3 steps): 6.6 min on 16 vCPUs (Intel Xeon)"}, {"method": "PBE0", "program": "our DFT code", "values": {"formation energy": -0.127}, "volume_above_measured_percent": 3.7, "magnetic_order": "ferromagnetic, undecided", "vCPU_hours": 6.3, "longest_run": "Our DFT code, PBE0 relaxation (8 atoms, 216 k-points, spin-polarised, 4 steps): 9.0 min on 16 vCPUs (AMD EPYC)"}, {"method": "r²SCAN0", "program": "our DFT code", "values": {"formation energy": -0.15}, "volume_above_measured_percent": 3.2, "magnetic_order": "ferromagnetic, undecided", "vCPU_hours": 5.5, "longest_run": "Our DFT code, r²SCAN0 relaxation (8 atoms, 216 k-points, spin-polarised, 4 steps): 6.8 min on 16 vCPUs (AMD EPYC)"}, {"method": "r²SCANh", "program": "our DFT code", "values": {"formation energy": -0.097}, "volume_above_measured_percent": 0.6, "magnetic_order": "ferromagnetic, undecided", "vCPU_hours": 7.3, "longest_run": "Our DFT code, r²SCANh relaxation (8 atoms, 216 k-points, spin-polarised, 4 steps): 14 min on 16 vCPUs (Intel Xeon)"}], "the RPA": [{"method": "RPA", "program": "VASP 6.6.1", "structure_from": "r²SCAN", "magnetic_order_of_its_ground_state": "ferromagnetic", "uncertainty_of_the_calculation": {"cohesive energy": 0.08}, "notes": ["In our two tests on magnetic alloys the RPA was no surer than r²SCAN.", "The RPA's orbitals, r²SCAN's and not PBEsol's, were chosen here partly because they matched measured energies and volumes slightly better, in tests that may have included this crystal."], "values": {"cohesive energy": 2.92}}]}, "without_a_value": [{"methods": ["PBE+U in our DFT code"], "why": "Our set-up doesn't run it: PBE+U's Hubbard U and elements' energies were fitted to oxides, and don't hold in an alloy."}, {"methods": ["r²SCAN-L in VASP"], "why": "Our set-up doesn't run it."}, {"methods": ["OFR2 in VASP"], "why": "Our set-up doesn't run it."}, {"methods": ["AFQMC on cohesion, on r²SCAN in our DFT code"], "why": "Our set-up doesn't run it: As it's set up here, AFQMC walks closed shells at one k-point, so it takes only an insulator without moments, and this crystal isn't one."}, {"methods": ["diffusion Monte Carlo on cohesion, on r²SCAN in our DFT code"], "why": "Our set-up doesn't run it: As it's set up here, diffusion Monte Carlo takes only an insulator without moments, and this crystal isn't one."}], "notes_on_the_results": {"notes_on_several_methods": [{"methods": ["BLYP", "PBE", "PBEsol", "revPBE", "RPBE", "BEEF-vdW"], "note": "Its formation energy is from fcc Cu (space group Fm-3m), α-Mn (space group I-43m, taken as ferrimagnetic, unlike the real metal) and tetragonal In (space group I4/mmm)."}, {"methods": ["optB86b-vdW", "optB88-vdW", "rev-vdW-DF2", "vdW-DF2", "revTPSS"], "note": "Its formation energy is from fcc Cu (space group Fm-3m), antiferromagnetic γ-Mn (space group I4/mmm, not its usual form) and tetragonal In (space group I4/mmm)."}, {"methods": ["LAK", "SCAN", "B3LYP", "HSE06", "HSEsol", "PBE0", "r²SCAN0", "r²SCANh"], "note": "Its formation energy is from fcc Cu (space group Fm-3m), antiferromagnetic δ-Mn (space group Im-3m, not its usual form) and tetragonal In (space group I4/mmm)."}]}}